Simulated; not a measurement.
{"formula": "Tl3Cu3V2S8", "space_group": "C2", "property": "relaxed structure and formation energy", "method": {"name": "r²SCAN", "program": "our DFT code", "known_error": "On compounds other than oxides and halides in our tests, it missed measured formation enthalpies by 0.06 eV per atom and volumes by 1.6% on average. Its competing phases and elements may have used any of our builds. Put on one zero, their energies agreed within 0.13 meV per atom in nine of ten, but about one magnetic run in fifty ended in another state."}, "notes": ["A learned potential took the relaxation's first steps, and DFT finished it. No distortion of lower symmetry was looked for, except any that an order of spins or orbitals brings, so the crystal may be unstable against one.", "The values with spin–orbit coupling rest on a further run, with no atom moved. All the others leave it out. In our tests on six compounds, our DFT code and VASP differed by 0.01 eV per atom on average in the coupling's effect on the formation energy.", "The hull is built from a list of measured and predicted phases of these elements, in the same method. Most of those were relaxed by a learned potential and then loosely by DFT, which in a few left the potential's cell as it was.", "In our tests the cohesive energies of 22 transition metals missed by 0.4 eV per atom on average, and a compound carries its elements' errors in proportion.", "Without spin–orbit coupling, which lowers free atoms of Tl, Pb, Bi and Po, the cohesive energy is too high.", "A label such as Tl1 counts that element's sites, in the structure's order.", "The formation energy is relative to hcp Tl, fcc Cu, bcc V and orthorhombic S₈.", "Our list of phases has no other structure of this formula, so none was compared.", "r²SCAN puts Cu's and Ag's filled d levels too high, so such a compound's gap is typically 0.6 to 1.1 eV too narrow, and can close."], "structure": {"cell": {"a": 19.257, "b": 5.365, "c": 7.322, "beta": 96.93}, "sites": [["Tl", "2a", 0, 0, 0], ["Tl", "4c", 0.1849, 0.5229, 0.2123], ["Cu", "2b", 0, 0.7641, 0.5], ["Cu", "4c", 0.1265, 0.2615, 0.6808], ["V", "4c", 0.1289, 0.7613, 0.6874], ["S", "4c", 0.0409, 0.5321, 0.7526], ["S", "4c", 0.0961, 0.9881, 0.4436], ["S", "4c", 0.1629, 0.0015, 0.9195], ["S", "4c", 0.2145, 0.5273, 0.6327]], "relaxed_in": "r²SCAN", "before_relaxation": {"source": "a guess, made by putting other elements into another crystal's structure, and relaxing or resizing it with learned potentials", "space_group": "C2", "cell": {"a": 19.786, "b": 5.386, "c": 7.356, "beta": 96.51}, "sites": [["Tl", "2a", 0, 0, 0], ["Tl", "4c", 0.1948, 0.5354, 0.2098], ["Cu", "2b", 0, 0.765, 0.5], ["Cu", "4c", 0.1237, 0.2608, 0.6777], ["V", "4c", 0.126, 0.7601, 0.6854], ["S", "4c", 0.0403, 0.5313, 0.7497], ["S", "4c", 0.0947, 0.9858, 0.4431], ["S", "4c", 0.1574, 0.0009, 0.9174], ["S", "4c", 0.2103, 0.5274, 0.6329]]}}, "values": {"formation_energy_eV_per_atom": -0.739, "energy_above_hull_meV_per_atom": 0, "cohesive_energy_eV_per_atom": 3.92, "band_gap_eV": 1.22, "gap_is_direct": false, "least_direct_gap_eV": 1.4, "density_g_per_cm3": 5.14, "volume_Å3_per_atom": 23.47, "magnetic_order": "none", "formation_energy_with_spin_orbit_eV_per_atom": -0.708, "band_gap_with_spin_orbit_eV": 1.18, "least_direct_gap_with_spin_orbit_eV": 1.38, "dimensions_of_bonding": 3, "is_polar": true, "nearest_neighbours_Å": {"V–S": 2.15, "Cu–S": 2.28, "Tl–S": 3.06}, "neighbours": {"Tl1": "8 S at 3.25 to 3.54 Å [TlS₈ cube]", "Tl2": "7 S at 3.06 to 3.57 Å [1 more S at 3.84 Å]", "Cu1 and Cu2": "4 S at 2.28 to 2.30 Å and 2 V at 2.68 to 2.69 Å [CuS₄ tetrahedron, angles 102 to 117°]", "V": "4 S (1 at 2.15, 1 at 2.17 and 2 at 2.19 Å) and 3 Cu (2 at 2.68 and 1 at 2.69 Å) [VS₄ tetrahedron]", "S1 and S2": "1 V at 2.19 Å, 2 Cu at 2.29 to 2.30 Å and 2 Tl at 3.25 to 3.57 Å", "S3": "1 V at 2.17 Å, 1 Cu at 2.28 Å (V–S–Cu 74°) and 4 Tl at 3.20 to 3.52 Å", "S4": "1 V at 2.15 Å, 1 Cu at 2.28 Å (V–S–Cu 75°) and 3 Tl (1 at 3.06, 1 at 3.40 and 1 at 3.44 Å)"}, "shortest_distances_of_other_pairs_Å": {"Cu–Cu": 3.75, "Tl–V": 3.8, "Tl–Cu": 3.84}, "lowest_mixture_of_other_formulas": [{"formula": "Tl2CuVS4", "space_group": "Fddd", "share_of_atoms": 0.75, "formation_energy_eV_per_atom": -0.744, "structure_is_by_analogy": true}, {"formula": "Cu3VS4", "space_group": "P-43m", "share_of_atoms": 0.25, "formation_energy_eV_per_atom": -0.718, "structure_is_from": "the Materials Project"}], "energy_above_that_mixture_meV_per_atom": -2}, "notes_on_the_results": {"notes": ["Through its 8 S, Tl1 shares edges with 4 Tl, 4 Cu and 2 V, and corners with 4 Tl, 6 Cu and 4 V. Through its 7 S, Tl2 shares edges with 7 Tl, 1 Cu and 2 V, and corners with 2 Tl, 6 Cu and 3 V. Through its 4 S, Cu1 shares edges with 2 Tl and 2 V, and corners with 4 Tl and 4 Cu (Cu–S–Cu 110°). Through its 4 S, Cu2 shares edges with 2 Tl and 2 V, and corners with 7 Tl and 2 Cu (Cu–S–Cu 110°). Through its 4 S, V shares edges with 3 Tl and 3 Cu, and corners with 5 Tl.", "No moments survive from a start with parallel spins.", "The band gap is indirect, from the zone-boundary point k = (0.5, 0.5, 0) to a point near k = (0.32, 0, −0.07). The least direct gap lies at the zone-boundary point k = (0.5, 0.5, 0). Here k is in the reciprocal axes of the conventional cell."]}, "run_times": {"relaxation_and_ground_state": ["The learned potential PET-OMat, first guess at the structure, which DFT may not use (16 atoms): 10 s on 4 vCPUs (AMD EPYC).", "Our DFT code, r²SCAN single point, 2 runs (16 atoms): 23 s (25 k-points) and 55 s (30 k-points, spin-polarised) on 4 vCPUs (Intel Xeon).", "Our DFT code, r²SCAN relaxation, 2 runs (16 atoms): 18 s (30 k-points, 7 steps) and 33 s (135 k-points, 2 steps) on 16 vCPUs (Intel Xeon).", "Our DFT code, r²SCAN single point with band energies, 2 runs (16 atoms, 30 k-points): 19 s (bands at 34 k-points) and 20 s (bands at 80 k-points) on 16 vCPUs.", "Our DFT code, r²SCAN single point with band energies (16 atoms, 30 k-points, bands at 15 k-points): 42 s on 4 vCPUs (Intel Xeon).", "Our DFT code, r²SCAN+SOC single point with band energies (16 atoms, 25 k-points, bands at 12 k-points): 12 s on 16 vCPUs (AMD EPYC).", "Together these used 36 vCPU-minutes."]}}